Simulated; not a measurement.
{"formula": "ScGa2", "space_group": "Cmmm", "property": "relaxed structure and formation energy", "method": {"name": "r²SCAN", "program": "dft", "known_error": "On alloys and other crystals with few anions or none in our tests, it missed measured formation enthalpies by 0.05 eV per atom and volumes by 1.5% on average. Its competing phases and elements may have used one too. Put on one zero, their energies agreed within 0.13 meV per atom in nine of ten, but about one magnetic run in fifty ended in another state."}, "notes": ["A learned potential took the relaxation's first steps, and DFT finished it. No distortion of lower symmetry was looked for, except any that an order of spins or orbitals brings, so the crystal may be unstable against one.", "The hull is built from a list of measured and predicted phases of these elements, in the same method. Most of those were relaxed by a learned potential and then loosely by DFT, which in a few left the potential's cell as it was.", "In our tests the cohesive energies of 22 transition metals missed by 0.4 eV per atom on average, and a compound carries its elements' errors in proportion.", "The states at the Fermi level are averaged over about 0.1 eV.", "A label such as Ga1 counts that element's sites, in the structure's order.", "A real form can lie above another if it is made at high pressure or temperature. DFT can also misrank two forms, as r²SCAN puts rutile above anatase, and hcp Co above bcc."], "structure": {"cell": {"a": 4.078, "b": 12.599, "c": 4.123}, "sites": [["Sc", "4i", 0, 0.3473, 0], ["Ga", "2a", 0, 0, 0], ["Ga", "2c", 0.5, 0, 0.5], ["Ga", "4j", 0, 0.1772, 0.5]], "relaxed_in": "r²SCAN", "before_relaxation": {"source": "a calculated one from the Materials Project", "space_group": "Cmmm", "cell": {"a": 4.085, "b": 12.64, "c": 4.115}, "sites": [["Sc", "4i", 0, 0.3471, 0], ["Ga", "2a", 0, 0, 0], ["Ga", "2c", 0.5, 0, 0.5], ["Ga", "4j", 0, 0.1768, 0.5]]}}, "values": {"formation_energy_eV_per_atom": -0.574, "energy_above_hull_meV_per_atom": 50, "cohesive_energy_eV_per_atom": 3.81, "band_gap_eV": 0.0, "states_at_fermi_level_per_eV_per_atom": 0.4, "unenhanced_sommerfeld_coefficient_mJ_per_K2_per_mol_of_atoms": 0.93, "density_g_per_cm3": 5.78, "volume_Å3_per_atom": 17.66, "magnetic_order": "none", "dimensions_of_bonding": 3, "is_polar": false, "nearest_neighbours_Å": {"Ga–Ga": 2.74, "Sc–Ga": 2.8}, "neighbours": {"Sc": "10 Ga at 2.80 to 2.97 Å and 2 Sc at 3.19 Å [cuboctahedron]", "Ga1": "4 Sc at 2.80 Å and 8 Ga (4 at 2.90 and 4 at 3.04 Å) [cuboctahedron]", "Ga2": "4 Sc at 2.82 Å and 8 Ga (4 at 2.90 and 4 at 3.02 Å) [cuboctahedron]", "Ga3": "6 Ga (2 at 2.74, 2 at 3.02 and 2 at 3.04 Å) and 6 Sc (4 at 2.92 and 2 at 2.97 Å) [cuboctahedron]"}, "lowest_mixture_of_other_formulas": [{"formula": "Sc3Ga5", "space_group": "Pnma", "share_of_atoms": 0.667, "formation_energy_eV_per_atom": -0.655, "structure_is_from": "the Materials Project"}, {"formula": "ScGa3", "space_group": "Pm-3m", "share_of_atoms": 0.333, "formation_energy_eV_per_atom": -0.513, "structure_is_from": "the Materials Project"}], "energy_above_that_mixture_meV_per_atom": 34}, "measured": ["Measured on ScGa2 (Imma): volume 18.06 Å³/atom (diffraction)."], "notes_on_the_results": {"notes": ["The formation energy is relative to hcp Sc (ferromagnetic in r²SCAN, unlike the real metal; the moments lower it by about 40 meV per atom) and α-Ga.", "The crystal lies 50 meV per atom above another structure of this formula, a measured one (COD 1523235) in space group Imma. That structure has a formation energy of −0.624 eV per atom and 17.7 Å³ per atom, and is listed with 6 atoms in its primitive cell. On its own mesh of k-points, that structure's gap is zero in r²SCAN.", "The relaxed crystal is itself among the listed phases, one from the Materials Project, and the Materials Project or the COD lists a sample in its space group.", "No lower state came from starting with parallel or opposed spins."]}, "run_times": {"relaxation_and_ground_state": ["r²SCAN single point, 10 runs: from 6 s (6 atoms, 288 k-points, light settings) to 22 s (12 atoms, 144 k-points, spin-polarised, light settings) on 4 vCPUs (AMD EPYC), summing to 2.5 min.", "r²SCAN single point (12 atoms, 144 k-points, spin-polarised, light settings): 8 s on 16 vCPUs (AMD EPYC).", "r²SCAN relaxation (6 atoms, 324 k-points, 5 steps): 16 s on 4 vCPUs (AMD EPYC).", "r²SCAN relaxation (6 atoms, 768 k-points, 4 steps): 6 s on 16 vCPUs (AMD EPYC).", "r²SCAN single point with band energies (6 atoms, 400 k-points, bands at 316 k-points): 12 s on 16 vCPUs (AMD EPYC).", "Together these used 18 vCPU-minutes."]}}